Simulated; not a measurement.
{"formula": "Dy2Zn17", "space_group": "R-3m", "property": "electric field gradients and quadrupole couplings", "method": {"name": "r²SCAN", "program": "our DFT code", "known_error": "In our tests on 74 crystals, 83 quadrupole couplings of various elements lay typically 10% from the measured ones, and within 25% four times in five, though small ones can be far off."}, "notes": ["The gradients are for atoms at rest. Vzz is the tensor's principal value of largest size. A coupling is the size of eQVzz/h, for the isotope's tabulated quadrupole moment Q (Stone, IAEA, INDC(NDS)-0833, 2021). A site's number counts its element's sites in the structure's order.", "In our tests on five metals of lanthanides with 4f in the core, each relaxed in both codes, our DFT code's and VASP's gradients at atoms other than the lanthanide and Pt differed by up to a quarter, and small ones and their asymmetries by more.", "Any hyperfine field from the 4f moments of Dy is left out.", "The remaining notes are on the crystal's structure and ground state.", "Dy is calculated as trivalent, with its 4f electrons held in the core, so their moment and levels are left out. Its PAW file is pslibrary's, regenerated with an added f projector that was set by agreement with VASP."], "caution": "Some of these results are doubtful; see the notes after them.", "structure": {"cell": {"a": 8.838, "c": 12.956}, "sites": [["Dy", "6c", 0, 0, 0.3351], ["Zn", "6c", 0, 0, 0.0993], ["Zn", "9d", 0.5, 0, 0.5], ["Zn", "18f", 0.2962, 0, 0], ["Zn", "18h", 0.1624, 0.8376, 0.4864]], "relaxed_in": "r²SCAN", "starting_structure": "a measured one from the Crystallography Open Database"}, "values": {"sites": {"Dy": {"Vzz_1e21_V_per_m2": null}, "Zn1": {"Vzz_1e21_V_per_m2": -3.07, "asymmetry": 0.0, "Vzz_axis": "along c (towards a neighbouring Zn)", "isotope": "67Zn", "quadrupole_coupling_size_MHz": 9.05, "highest_NQR_line_MHz": 2.72}, "Zn2": {"Vzz_1e21_V_per_m2": -1.25, "asymmetry": 0.07, "Vzz_axis": "at 39° to its shortest bond (to Zn)", "isotope": "67Zn", "quadrupole_coupling_size_MHz": 3.68, "highest_NQR_line_MHz": 1.1}, "Zn3": {"Vzz_1e21_V_per_m2": -3.31, "asymmetry": 0.71, "Vzz_axis": "at 48° to its shortest bond (to Zn)", "isotope": "67Zn", "quadrupole_coupling_size_MHz": 9.77, "highest_NQR_line_MHz": 2.71}, "Zn4": {"Vzz_1e21_V_per_m2": 1.4, "asymmetry": 0.34, "Vzz_axis": "at 87° to its shortest bond (to Zn)", "isotope": "67Zn", "quadrupole_coupling_size_MHz": 4.13, "highest_NQR_line_MHz": 1.21}}}, "ground_state": {"method": "r²SCAN", "program": "our DFT code", "energy_above_hull_meV_per_atom": 0, "magnetic_order_without_4f_moments": "none"}, "notes_on_the_results": {"notes": ["In 10²¹ V/m², Vzz comes out as −0.34 (asymmetry 0.00) at Dy. That isn't given as a value, since the 4f electrons are frozen as a round shell, which leaves out their own gradient.", "At Zn2, a coarser mesh of k-points changes the gradient by 9%.", "At Zn4, a coarser mesh of k-points changes the gradient by 7%."]}, "run_times": {"this_property": ["Our DFT code, r²SCAN single point with electric field gradients, 2 runs (19 atoms): 22 s (400 k-points) and 28 s (704 k-points) on 16 vCPUs (AMD EPYC)."]}}